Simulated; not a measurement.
{"formula": "RbCuCrTe2Se", "space_group": "P2_1/m", "property": "band gap", "method": {"name": "HSE06, without phonons or spin–orbit coupling", "program": "dft", "known_error": "In our tests HSE06 left no gap in two magnets that are measured to have one of about 1 eV or more."}, "notes": ["The calculation keeps the crystal's symmetry, so it could miss a gap that needs orbitals or charges to order, or atoms to pair.", "The remaining notes are on the crystal's structure and ground state.", "Without a U, r²SCAN+rVV10 can turn an insulating sulfide or selenide with moments into a metal, as r²SCAN did GaV₄S₈ in our tests, though most such metals had no gap in HSE06 either.", "r²SCAN+rVV10 can give a metal moments that are too large, or that the real one lacks, and can choose the wrong order."], "caution": "The crystal's structure or ground state is in some doubt; see the notes after the results.", "values": {"band_gap_eV": 0.0}, "structure": {"cell": {"a": 9.437, "b": 3.916, "c": 9.806, "beta": 115.53}, "sites": [["Rb", "2e", 0.2355, 0.25, 0.2852], ["Cu", "2e", 0.0761, 0.25, 0.5946], ["Cr", "2e", 0.6862, 0.25, 0.1575], ["Te", "2e", 0.1268, 0.25, 0.8733], ["Te", "2e", 0.5207, 0.25, 0.8485], ["Se", "2e", 0.7909, 0.25, 0.4426]], "relaxed_in": "r²SCAN+rVV10", "starting_structure": "a calculated one from the Open Quantum Materials Database"}, "ground_state": {"method": "r²SCAN+rVV10", "program": "dft", "energy_above_hull_meV_per_atom": 56, "band_gap_eV": 0.0, "band_gap_with_spin_orbit_eV": 0.0, "magnetic_order": "ferromagnetic", "kind_of_order_is_decided_in_this_method": false}, "notes_on_the_results": {"notes": ["Neither spin has a gap at the Fermi level in HSE06.", "The remaining notes are on the crystal's structure and ground state.", "The magnetic order is undecided, since the lowest states are too close to rank with confidence."]}, "run_times": {"this_property": ["HSE06 single point with band energies (12 atoms, 63 k-points, bands at 12 k-points, spin-polarised): 2.1 min on 16 vCPUs (Intel Xeon).", "HSE06 single point with band energies (12 atoms, 63 k-points, bands at 12 k-points, spin-polarised): 78 s on 32 vCPUs (Intel Xeon).", "PBEsol+U single point, 6 runs (12 atoms, 12 k-points, spin-polarised): 8 to 14 s each on 4 vCPUs (Intel Xeon), summing to 68 s.", "PBEsol+U search for the lowest filling of the orbitals (12 atoms, 12 k-points, spin-polarised, light settings): 14 s on 4 vCPUs (Intel Xeon).", "Together these used 81 vCPU-minutes."]}}